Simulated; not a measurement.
{"step": "MoO2(acac)2* + O* → MoO2(CH3C(O)CHC(CH2)O)(acac)* + OH*", "covered_by": "O*, 13 in the cell, or 7.8 a nm²", "abbreviations": {"acac": "acetylacetonate, C5H7O2"}, "face": "Mo(321)", "about": "Part of a network of reactions for the thermal atomic layer deposition of Mo on itself. The slab was cut from the crystal at rev-vdW-DF2's lattice (a = 3.149 Å), and is 8.2 Å thick, with its lowest 45% of atoms held. It has narrow (110) terraces, between close-packed steps. In rev-vdW-DF2's tests of this slab with Cl, CO and an adatom, a finer k-mesh than the energies' moved an energy of adsorption by up to 0.02 eV (0.9%), a wider cell (where the site was the same) by 0.010 eV (0.5%), and more held layers by 0.007 eV (0.4%), where the percentages are of those energies' mean size.", "method": "Plane-wave PAW DFT in our DFT code. rev-vdW-DF2 made the structures and vibrations, from starts that learned potentials proposed, and r²SCAN+rVV10, optB88-vdW and RPBE are single points on those structures. optB88-vdW is close kin to rev-vdW-DF2, so their agreement shows little. RPBE has no dispersion, so it binds large fragments too weakly, to the slab and to each other. A star marks what is adsorbed. Energies are electronic, with no zero-point energy unless they say so. PET-MAD ran with D3 dispersion. The slab is Mo99, with its lowest 45 atoms held, in a cell of 1.67 nm² by 27.5 Å, with a dipole correction. Its k-mesh is 2×2 shifted for structures and 2×2 shifted for energies, which are extrapolated from a Gaussian smearing of 0.2 eV. Each energy had a search for lower electronic states. rev-vdW-DF2's also tested for a magnet, and the other methods have spin only where it found one. In a bond or a structure the slab's atoms are marked (s) and the layer's (l), and z is from the slab's highest atom under the layer alone. Atoms count as bonded within 1.22 times the sum of their covalent radii plus 0.1 Å, and hollows of different stacking aren't told apart. Wavenumbers are with the slab held still, so by the reduced mass the stretch of a bond to one of its atoms is too low, by up to about half where that atom is much the lighter. The layer is held still too, so the stretch of a heavy atom's bond to one of its light atoms can be several times too low. The layer's copies are spectators, and whatever the equation names is added to them. Every structure has that same count, which stay whole on the slab but are arranged anew, and its energy is taken against the layer alone, as its own search arranged it, which needn't be the lowest way. What is added can squeeze the spectators into the rest of a small cell, which can cost more than on a wide face at this coverage. Only a metal atom that is added, bare or in a complex, may bond to spectators, and not if one of its ligands is their like. Any other bond to one counts as another species, and so as another step. Whether such a layer would form, or last at a process's temperature, isn't tested here. Each reactant and product is at its lowest found, in a cell of its own with the whole layer. But MoO2(acac)2* was sought by landing the free molecule, so a lower form may lie behind a barrier. A path may pass through such a form, and the values still count from the given one.", "the_layer_alone_in_rev-vdW-DF2": {"copies_by_their_bonds": {"O to 3 Mo": 13}}, "search": "The learned potential PET-MAD began 18 scans and 40 guesses with the bonds half made, tried tops in 96 further arrangements of the spectators, and refined the lowest. A further search put DFT's top on the clean face among the spectators. DFT tried only the lowest few paths, and a lower one may exist. Moves between sites, of the spectators too, are taken to be faster than the step.", "known_errors": ["Against 15 barriers of small molecules on Ru, Rh, Ir and NiAl, derived from measurements (three are those of functionals that match molecular beams, one of them RPBE), the mean absolute error was 0.41 eV (46% of the mean size) in rev-vdW-DF2, 0.50 (55%) in r²SCAN+rVV10, 0.35 (39%) in optB88-vdW and 0.16 (18%) in RPBE. On average rev-vdW-DF2 put the 7 from the gas 0.56 eV (77%) too low, the 5 splittings on the surface 0.29 eV (31%) too low and the 3 recombinations 0.28 eV (22%) too high. In rev-vdW-DF2, 29 differences between them of over 0.2 eV (0.87 on average) were 58% off, and 86% had the right sign. So rev-vdW-DF2 missed our pass mark (0.2 eV and 25%, with differences under 50% off and 85% right in sign). RPBE met it. Trends between faces are barely tested. No measured case had a halogen, a precursor or a large ligand, or was on Mo or a silicide.", "In all 26 whole reactions that were checked against tabulated enthalpies (of metal halides, carbonyls and RuO₄), all four methods put the way from the gaseous precursor to the film too far uphill, by a mean 1.6 to 1.9 eV a molecule (47% to 57% of the mean size). Their spread doesn't show this error, and how it's shared among the steps is unknown.", "That check is of clean faces. Among spectators only two values were checked, water's binding among O on Ru and CO's barrier to burning among O on Rh (with 0.44 of a layer, against the measured 0.5), and the mean absolute error was 0.18 eV (20% of the mean size) in rev-vdW-DF2, 0.33 (37%) in r²SCAN+rVV10, 0.18 (21%) in optB88-vdW and 0.27 (30%) in RPBE. These are too few for a pass.", "A lower arrangement may exist. A fragment that is no step's reactant has seldom had such a start.", "Of 161 random states and tops on covered faces, a search twice as long from another seed found one lower by over 0.1 eV for 29 (18%), by 1.12 eV at most, and only a higher one for 25. It found one for 1 of the 2 that had none.", "In 14 random cases with no spin in the narrower cells, VASP's r²SCAN+rVV10 gave the saddles' heights over their two ends within 0.008 eV of this program's on average (1.0% of their mean size), and 0.04 eV at worst."], "outcome": "On the lowest proposed path DFT found no saddle, and its products relaxed straight back to the reactants. The path may rise further, so the barrier is a lower bound for it. The top is no stationary point: DFT relaxed it with its reacting coordinates held where PET-MAD's path was highest, and with springs on any other bond within the adsorbate that was about to part.", "top_above_the_reactants_eV": {"covered": {"rev-vdW-DF2": 1.25, "r²SCAN+rVV10": 1.44, "optB88-vdW": 1.43, "RPBE": 2.02, "range": "0.77 eV, 50% of their mean size (0.19 eV without RPBE)"}, "clean": {"rev-vdW-DF2": 1.5, "r²SCAN+rVV10": 1.56, "optB88-vdW": 1.46, "RPBE": 2.04}}, "rates": {"about": "By transition-state theory, at kT/h over the highest in free energy of the top and the two sides, with no tunnelling, diffusion or count of equivalent paths. Where two fragments meet, a constant is per site, and is to be multiplied by both coverages. The adsorbate's atoms vibrate harmonically on a rigid slab, with imaginary modes and those under 50 cm⁻¹ raised to that, which understates the entropy of what is loosely bound. They leave out the layer's own vibrations and the entropy of its arrangements. The products apart have no energy here, so no rise to them is counted.", "°C": [200, 300, 400], "forward": {"rev-vdW-DF2_zero_point_change_to_the_top_eV": -0.06, "rev-vdW-DF2_prefactor_over_the_top_at_300_°C_per_s": "3.3e+10", "log10_rate_constant_per_s": {"rev-vdW-DF2": [-2.1, 0.1, 1.6], "r²SCAN+rVV10": [-4.1, -1.6, 0.2], "optB88-vdW": [-4.0, -1.5, 0.2], "RPBE": [-10.2, -6.7, -4.2], "range": [8.1, 6.8, 5.8], "range_without_RPBE": [2.0, 1.7, 1.4]}}}, "in_rev-vdW-DF2": {"apart": {"MoO2(acac)2*": "O to 2 Mo; O to 3 Mo", "O*": "O to 3 Mo"}, "along_the_path": {"before": {"eV_against_the_top_on_the_structures_mesh": -1.05, "parting_C11–H14_Å": 1.1, "forming_H14–O32_Å": 2.56, "bonded": "Mo to 3 Mo; C to 2 Mo; O to 1 Mo (×2); C to 1 Mo; O to 3 Mo (×2)"}, "top": {"eV_against_the_top_on_the_structures_mesh": 0.0, "parting_C11–H14_Å": 1.64, "forming_H14–O32_Å": 1.07, "bonded": "Mo to 3 Mo; C to 2 Mo; O to 1 Mo (×2); C to 1 Mo; O to 3 Mo (×2)"}}, "at_the_top": {"bonds_to_the_slab_Å": {"Mo1–Mo(s)": [2.71, 2.83, 3.38], "C6–Mo(s)": [2.51, 2.55], "O7–Mo(s)": [2.02], "C8–Mo(s)": [2.37], "O30–Mo(s)": [1.96], "O31–Mo(s)": [2.08, 2.1, 2.11], "O32–Mo(s)": [2.07, 2.15, 2.15]}, "own_bonds_Å": {"C2–C6": 1.5, "Mo1–O7": 2.13, "C6–O7": 1.37, "C6–C8": 1.42, "C8–C10": 1.46, "C10–C11": 1.39, "Mo1–O15": 2.05, "C10–O15": 1.32, "C16–C20": 1.5, "Mo1–O21": 2.09, "C20–O21": 1.28, "C20–C22": 1.4, "C22–C24": 1.4, "C24–C25": 1.49, "Mo1–O29": 2.05, "C24–O29": 1.3, "Mo1–O30": 1.87, "Mo1–O31": 2.15}, "bader_charge_e": -2.27, "bader_charges_e": {"Mo1": 1.99, "C2": 0.03, "C6": 0.39, "O7": -1.08, "C8": -0.17, "C10": 0.66, "C11": -0.15, "O15": -1.13, "C16": 0.02, "C20": 0.76, "O21": -1.1, "C22": -0.03, "C24": 0.72, "C25": 0.01, "O29": -1.09, "O30": -0.89, "O31": -1.1, "O32": -1.14}, "work_function_eV": {"the_layer_alone": 4.84, "with_it": 4.08}, "wavenumbers_cm-1": "173i 40 55 80 83 88 102 116 123 149 158 171 182 198 207 221 231 245 259 267 284 288 302 324 342 376 389 397 399 404 434 441 448 488 499 519 527 535 553 585 625 631 640 649 664 672 688 782 806 873 910 932 943 946 991 996 1006 1010 1013 1013 1017 1038 1129 1178 1241 1271 1304 1325 1333 1345 1353 1356 1410 1417 1419 1426 1427 1431 1442 1461 1518 1534 1854 2922 2943 2953 2994 3005 3014 3045 3052 3054 3056 3067 3119 3154", "to_the_nearest_spectators_Å": ["H28–O(l) 2.22", "H3–O(l) 2.36", "H26–O(l) 2.64"], "structure_Å": "Mo1 0.00 0.00 1.79; C2 4.09 -1.56 2.73; H3 5.14 -1.30 2.63; H4 3.91 -2.55 2.27; H5 3.83 -1.64 3.80; C6 3.20 -0.52 2.11; O7 1.91 -0.95 1.96; C8 3.48 0.87 2.20; H9 4.44 1.13 2.65; C10 2.46 1.91 2.27; C11 2.85 3.19 2.65; H12 2.09 3.96 2.80; H13 3.81 3.30 3.15; H14 3.54 3.65 1.23; O15 1.21 1.65 1.91; C16 -0.02 -0.69 6.09; H17 0.67 -1.55 6.04; H18 -0.80 -0.90 6.83; H19 0.58 0.17 6.42; C20 -0.57 -0.43 4.72; O21 0.29 -0.02 3.86; C22 -1.93 -0.62 4.45; H23 -2.56 -1.02 5.25; C24 -2.57 -0.19 3.28; C25 -4.05 -0.31 3.16; H26 -4.28 -1.00 2.33; H27 -4.51 -0.69 4.08; H28 -4.49 0.65 2.88; O29 -1.96 0.34 2.26; O30 -0.37 -1.82 2.05; O31 -0.78 1.22 0.20; O32 3.82 3.92 0.23; Mo(s) -0.54 0.05 -1.54; Mo(s) -0.48 -2.08 0.12; Mo(s) 1.98 -0.84 -0.06; Mo(s) 4.16 0.47 -0.04; Mo(s) -0.09 2.94 -0.78; Mo(s) -2.60 1.60 -0.74; Mo(s) 4.13 2.70 -1.51; Mo(s) 2.06 4.36 -0.77; Mo(s) 4.59 5.65 -0.80; O(l) -5.28 1.39 0.94; O(l) 5.93 0.07 0.87; O(l) -5.60 -1.49 0.09"}}, "notes": ["MoO2(acac)2* is bound differently on the clean face (Mo to 6 Mo; O to 2 Mo (×3); C to 1 Mo; C to 3 Mo; H to 1 Mo; C to 2 Mo; O to 3 Mo), so the two faces' values are of unlike states.", "Some of the clean face's values are from a cell of another width.", "The two faces' tops are bound in unlike ways, so their difference includes a change of path."], "doubts": ["Some of these results are doubtful; see the notes after them."], "notes_on_the_results": {"doubts": ["In rev-vdW-DF2 1 of 5 starts of MoO2(acac)2* on the clean face didn't stay as they were. The lowest of those became MoO(acac)2* + O*, 1.25 eV above the given state, which may be short-lived."]}, "run_times": ["a search for a fragment's layers with the learned potential PET-MAD (139 atoms): 3,742 s on 16 vCPUs (AMD EPYC).", "anneals by molecular dynamics, and relaxations with a learned potential, and not DFT (112 atoms): 107 s on one shared H100.", "relaxations with a learned potential, and not DFT (112 atoms): 1 s on one shared H100.", "rev-vdW-DF2 relaxation of a slab in our DFT code, 4 runs (112 atoms): 113 to 196 s each on 16 vCPUs (AMD EPYC).", "rev-vdW-DF2 single point on a slab in our DFT code, with a search for lower electronic states, 4 runs (112 to 144 atoms): 52 to 1,350 s each on 16 vCPUs (AMD EPYC, Intel Xeon).", "a search for a fragment's poses with the learned potential PET-MAD (130 atoms): 2,681 s on 16 vCPUs (Intel Xeon).", "a search for a step's saddles with the learned potential PET-MAD, 3 runs (131 to 144 atoms): 1,122 to 3,924 s each on 16 vCPUs (AMD EPYC, Intel Xeon).", "a search for a fragment's poses among spectators with the learned potential PET-MAD (143 atoms): 2,840 s on 16 vCPUs (Intel Xeon).", "rev-vdW-DF2 search for a saddle and its ends in our DFT code, with the learned potential PET-MAD choosing the steps (144 atoms): 3,408 s on 16 vCPUs (AMD EPYC).", "r²SCAN+rVV10 single point on a slab in our DFT code, with a search for lower electronic states, 2 runs (112 to 144 atoms): 417 to 622 s each on 16 vCPUs (Intel Xeon).", "optB88-vdW single point on a slab in our DFT code, with a search for lower electronic states, 2 runs (112 to 144 atoms): 109 to 283 s each on 16 vCPUs (Intel Xeon).", "RPBE single point on a slab in our DFT code, with a search for lower electronic states, 2 runs (112 to 144 atoms): 57 to 73 s each on 16 vCPUs (AMD EPYC).", "rev-vdW-DF2 force constants of an adsorbate by finite differences in our DFT code, 6 runs (144 atoms): 1,353 to 2,329 s each on 16 vCPUs (AMD EPYC, Intel Xeon)."]}